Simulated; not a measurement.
{"formula": "FrNiO2", "space_group": "C2/m", "property": "refractive index and optical absorption", "method": {"name": "r²SCAN+U by independent particles, moved to HSE06's gap, without excitons, local fields, phonons or spin–orbit coupling", "program": "dft", "known_error": "We have no test on magnets, and in our tests on 54 other crystals with direct gaps over 1.2 eV, it missed the refractive index measured below the gap by 3% on average."}, "notes": ["In a magnet one shift for all transitions is crude, and those within an ion's own shell, which colour many such crystals, are missing.", "The onsets share the error of HSE06's gap. In our tests on 44 magnetic insulators of 3d metals, HSE06 missed the measured gap, mostly an edge of absorption, by 0.7 eV on average, and was usually too wide.", "The remaining notes are on the crystal's structure and ground state.", "Rough estimates, from structures that learned potentials relaxed, put some other structures of this formula higher, and DFT didn't calculate them.", "Nearly all the compounds of Fr from which the hull is built are copies of like elements' compounds, so a missing competing phase is likelier than usual.", "In our tests on oxides, the gap in r²SCAN with a U missed measured ones by 0.5 eV on average, and was about as often too wide as too narrow.", "r²SCAN+U can choose the wrong magnetic order, or give one to a crystal that really has none."], "caution": "The crystal's structure or ground state is in some doubt; see the notes after the results.", "structure": {"cell": {"a": 12.273, "b": 5.538, "c": 5.412, "beta": 91.43}, "sites": [["Fr", "4i", 0.1812, 0, 0.2443], ["Ni", "4i", 0.4987, 0, 0.25], ["O", "4i", 0.401, 0, 0.0011], ["O", "4i", 0.4013, 0, 0.5062]], "relaxed_in": "r²SCAN+U (U = 2.4 eV on Ni)", "starting_structure": "a guess, made by putting other elements into another crystal's structure, with its cell estimated from like compounds, by learned potentials and a fit to DFT's volumes"}, "values": {"refractive_index_at_long_wavelengths": 1.92, "electronic_permittivity": 3.67, "refractive_index_at_589_nm": 2.03, "refractive_index_at_589_nm_by_polarisation": {"along b": 1.67, "at 18° from a": 1.99, "at 20° from c": 2.36}, "birefringence_at_long_wavelengths": 0.505, "birefringence_at_589_nm": 0.689, "abbe_number": 8.3, "onset_of_direct_absorption_at_1_per_μm_eV": 3.08, "onset_above_band_gap_eV": 0.01, "onset_of_direct_absorption_at_10_per_μm_eV": 3.09, "direct_absorption_at_589_nm_per_μm": 0, "efficiency_of_an_ideal_solar_cell_0.5_μm_thick_by_direct_absorption_percent": 3.7}, "ground_state": {"method": "r²SCAN+U", "program": "dft", "energy_above_hull_meV_per_atom": 0, "magnetic_order": "antiferromagnetic", "kind_of_order_is_decided_in_this_method": false}, "notes_on_the_results": {"notes": ["Every transition is moved up by 1.12 eV, which makes the least direct gap 3.08 eV, as in HSE06. That is also its band gap, to within 0.02 eV.", "The transition across r²SCAN+U's least direct gap is weak: its Kane energy 2|p|²/m is 0.24 eV, as a mean over polarisations. The first transition at that point whose mean Kane energy is 1 eV or more lies 1.60 eV higher. But absorption is strong just above that gap, so the transition across the least direct gap doesn't describe the edge.", "Some polarisation reaches 1 per μm at 3.08 eV, and at 3.49 eV all of them do, a spread of 0.40 eV. The first polarisation lies at 23° from c and the last at 33° from a, 79° apart.", "Up to 10 eV, the mean ε₂, smoothed by 0.1 eV, has 5 peaks, of which the lowest in energy and the most prominent are 3.2 at 3.2 eV, 3.1 at 4.5 eV, 3.7 at 5.4 eV and 2.2 at 8.4 eV.", "Sunlight (AM1.5G) offers 1.5 mA/cm² above the band gap of 3.07 eV, of which a film 500 nm thick on a mirror, with no reflection at its front, absorbs 1.4. With only the radiative loss of a perfect absorber with that gap, a film's efficiency would be 3.7%.", "The remaining notes are on the crystal's structure and ground state.", "The magnetic order is undecided, since the lowest states are too close to rank with confidence.", "The gap depends on the order: in r²SCAN+U and on the same k-points, another state, with a net moment of 1.0 μB per formula unit, has a gap that is 0.10 eV narrower."]}, "run_times": {"this_property": ["HSE06 single point with band energies (16 atoms, 18 k-points, bands at 9 k-points, spin-polarised): 57 s on 32 vCPUs (Intel Xeon).", "r²SCAN+U single point with independent-particle optics, 2 runs (16 atoms, 120 k-points, spin-polarised): 2.4 min (1 k-point for the optics, 48 empty bands) and 89 min (89 empty bands, k·p interpolation between the k-points) on 16 vCPUs (Intel Xeon).", "Together these used 25 vCPU-hours."]}}